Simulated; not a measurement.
{"formula": "AgAu2PS4", "space_group": "I222", "property": "effective masses", "method": {"name": "r²SCAN+rVV10 without spin–orbit coupling or phonons, as the bare bands' conductivity masses, averaged over each edge's carriers at 300 K", "program": "The DFT code and BoltzTraP2 26.3.1", "known_error": "In our tests against HSE06 with spin–orbit coupling, r²SCAN's mean masses were 8% off for the electrons of 12 semiconductors and 13% off for the holes of nine, which were mostly too light."}, "notes": ["The layers lie in the ab plane.", "A carrier's mass is the harmonic mean over directions.", "The distance to the next band is the least at one k-point, among the states within 0.1 eV of the edge.", "Spin–orbit coupling on its heavy atoms can change the masses markedly.", "Coordinates of k are in the reciprocal axes of the conventional cell.", "The remaining notes are on the crystal's structure and ground state.", "r²SCAN+rVV10 puts Cu's and Ag's filled d levels too high, so such a compound's gap is typically 0.6 to 1.1 eV too narrow, and can close.", "With spin–orbit coupling a gap in r²SCAN+rVV10 is usually too narrow, so it needn't be nearer the real one than the gap without."], "caution": "Some of these results are doubtful; see the notes after them.", "values": {"electron_mass_mₑ": 0.57, "electron_masses_by_direction_mₑ": {"along a": 0.51, "along b": 0.6, "along c": 0.61}, "electron_mass_within_layers_mₑ": 0.55, "electron_density_of_states_mass_mₑ": 1.1, "effective_density_of_conduction_states_at_300_K_per_cm3": 3e+19, "conduction_bottom_at": "near k = (0.22, 0, 1)", "distance_to_the_next_conduction_band_eV": 0.84, "hole_mass_mₑ": 0.48, "hole_masses_by_direction_mₑ": {"along b": 0.27, "along c": 0.65, "along a": 1.1}, "hole_mass_within_layers_mₑ": 0.43, "hole_density_of_states_mass_mₑ": 0.55, "effective_density_of_valence_states_at_300_K_per_cm3": 1e+19, "valence_top_at": "zone-boundary point k = (0, 0, 1)", "distance_to_the_next_valence_band_eV": 0.49}, "structure": {"cell": {"a": 6.026, "b": 6.352, "c": 8.967}, "sites": [["Ag", "2a", 0, 0, 0], ["Au", "4h", 0.5, 0.2561, 0], ["P", "2d", 0, 0.5, 0], ["S", "8k", 0.1847, 0.3118, 0.8558]], "relaxed_in": "r²SCAN+rVV10", "starting_structure": "a calculated one from the Alexandria database"}, "ground_state": {"method": "r²SCAN+rVV10", "program": "dft", "energy_above_hull_meV_per_atom": 40, "magnetic_order": "none"}, "notes_on_the_results": {"notes": ["HSE06 puts the conduction bottom at Γ, so the electrons' masses may differ from these."]}, "run_times": {"this_property": ["r²SCAN+rVV10 single point with band energies (8 atoms, 4×4×4 k-mesh, bands at 58 k-points): 15 s on 4 vCPUs (AMD EPYC).", "r²SCAN+rVV10 single point with band energies, 5 runs (8 atoms, 4×4×4 k-mesh): from 10 s (bands at 320 k-points) to 20 s (bands at 259 k-points) on 16 vCPUs (AMD EPYC), summing to 73 s.", "BoltzTraP2, band interpolation and Boltzmann transport (8 atoms, 3 bands, 796 irreducible k-points): 23 s on 4 vCPUs (Intel Xeon).", "Together these used 22 vCPU-minutes."]}}